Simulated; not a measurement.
{"formula": "CoSb(PO4)2", "space_group": "P-1", "property": "orbital make-up of the electronic states", "method": {"name": "r²SCAN+U (U = 2.3 eV on Co), with Löwdin's projections of the states", "program": "our DFT code", "known_error": "In our tests on eleven compounds of Cr to Ni, VASP's U, which acts on other orbitals than our DFT code's, gave the d states 1 to 9 points more of the valence edge, in one made the lowest empty state another band's, and moved the d states' centre up by up to 0.4 eV and the anion's p down by up to 0.6 in the five where those were compared, while another choice of orbitals often changes a share by 10 to 60% of itself."}, "notes": ["Our DFT code projects the states on free atoms' orbitals, made orthogonal by Löwdin's method, and our own script averages over energy, so counts and shares are approximate.", "A shell's centre is the mean energy of the middle 80% of its filled states, over all its element's atoms, and its marks are the means around their 10% and 90% points. Its count includes its share of the bonds, so a formally empty shell has one too.", "What a shell has below the lowest energy that is counted, as in the 2s bands of N, O and F, is left out, so its count can be short.", "Energies are from the valence-band top, and states are counted down to −12 eV, or −17 for Sb 5s. A shell may have gaps between its marks, so its centre is a mean and needn't be a level. Weight in a distant band can pull a mark far out, and the centre too.", "The U lowers the filled states of the shell that it acts on and raises the empty ones, so these figures depend on its size.", "The shares of the highest filled and the lowest empty state are means over any states that are degenerate with them. Those within 0.3 eV can differ, since a flatter band nearby can outweigh that state.", "The rest of the states lies in shells that aren't named, such as most elements' outer s, or in no orbital, as between the atoms. Most metals' empty p shells aren't projected on, so their neighbours' counts and shares take in part of that weight.", "These states are calculated without spin–orbit coupling, which would split Sb 5p.", "The remaining notes are on the crystal's structure and ground state.", "In our tests on oxides, the gap in r²SCAN with a U missed measured ones by 0.5 eV on average, and was about as often too wide as too narrow.", "r²SCAN+U can choose the wrong magnetic order, or give one to a crystal that really has none."], "caution": "The crystal's structure or ground state is in some doubt; see the notes after the results.", "values": {"filled_shells": {"Co 3d": {"electrons_per_atom": 7.2, "centre_eV": -2.44, "lower_mark_eV": -5.4, "upper_mark_eV": -0.3}, "Sb 5s": {"electrons_per_atom": 1.2, "centre_eV": -7.44, "lower_mark_eV": -11.8, "upper_mark_eV": -0.6}, "Sb 5p": {"electrons_per_atom": 1.2, "centre_eV": -6.05, "lower_mark_eV": -9.4, "upper_mark_eV": -2.0}, "P 3p": {"electrons_per_atom": 1.1, "centre_eV": -6.07, "lower_mark_eV": -8.2, "upper_mark_eV": -3.2}, "O 2p": {"electrons_per_atom": 5.0, "centre_eV": -3.93, "lower_mark_eV": -7.8, "upper_mark_eV": -1.4}}, "shares_within_0.3_eV_of_the_valence_band_top_percent": {"Co 3d": 58, "O 2p": 35, "Sb 5s": 3, "Sb 5p": 1, "P 3p": 1, "the rest": 2}, "shares_within_0.3_eV_of_the_conduction_band_bottom_percent": {"Sb 5s": 43, "O 2p": 32, "P 3p": 4, "Sb 5p": 1, "Co 3d": 1, "the rest": 19}, "shares_of_the_highest_filled_state_percent": {"Co 3d": 60, "O 2p": 35, "Sb 5s": 2, "Sb 5p": 1, "the rest": 2}, "shares_of_the_lowest_empty_state_percent": {"Sb 5s": 42, "O 2p": 30, "P 3p": 4, "Sb 5p": 2, "Co 3d": 1, "the rest": 22}}, "structure": {"cell": {"a": 4.863, "b": 9.871, "c": 12.564, "alpha": 89.55, "beta": 89.64, "gamma": 82.71}, "sites": [["Co", "2i", 0.1541, 0.2946, 0.115], ["Co", "2i", 0.1046, 0.2787, 0.6722], ["Sb", "2i", 0.2779, 0.824, 0.1054], ["Sb", "2i", 0.438, 0.7942, 0.6251], ["P", "2i", 0.0967, 0.3954, 0.369], ["P", "2i", 0.1873, 0.3963, 0.8815], ["P", "2i", 0.2765, 0.9205, 0.8576], ["P", "2i", 0.3548, 0.9103, 0.3888], ["O", "2i", 0.0941, 0.5457, 0.3683], ["O", "2i", 0.1403, 0.5499, 0.8766], ["O", "2i", 0.1079, 0.6537, 0.1201], ["O", "2i", 0.1957, 0.8427, 0.3052], ["O", "2i", 0.2001, 0.6436, 0.6264], ["O", "2i", 0.1307, 0.8296, 0.9364], ["O", "2i", 0.2751, 0.3184, 0.2745], ["O", "2i", 0.2836, 0.3265, 0.4611], ["O", "2i", 0.2064, 0.8695, 0.7422], ["O", "2i", 0.2337, 0.871, 0.5007], ["O", "2i", 0.1501, 0.0691, 0.8686], ["O", "2i", 0.3503, 0.3353, 0.9797], ["O", "2i", 0.2976, 0.0692, 0.3757], ["O", "2i", 0.3505, 0.3317, 0.7854], ["O", "2i", 0.3369, 0.1256, 0.6131], ["O", "2i", 0.4142, 0.1021, 0.1259]], "relaxed_in": "r²SCAN+U (U = 2.3 eV on Co)", "starting_structure": "a calculated one from the Materials Project"}, "ground_state": {"method": "r²SCAN+U", "program": "our DFT code", "energy_above_hull_meV_per_atom": 60, "magnetic_order": "ferrimagnetic", "kind_of_order_is_decided_in_this_method": false}, "notes_on_the_results": {"notes": ["The remaining notes are on the crystal's structure and ground state.", "The crystal's relaxation moved far from the starting structure.", "The magnetic order is undecided, since the lowest states are too close to rank with confidence.", "The electrons with a U may settle in several states, and this is the lowest that a search found in this cell."]}, "run_times": {"this_property": ["Our DFT code, r²SCAN+U single point with density of states (48 atoms, 45 k-points, 360-point k-mesh for the density of states, spin-polarised): 5.1 min on 16 vCPUs (AMD EPYC)."]}}